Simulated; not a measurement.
{"formula": "PtCr2O8", "space_group": "C2/m", "property": "band gap", "method": {"name": "HSE06, without phonons or spin–orbit coupling, but for the values that name the coupling", "program": "dft", "known_error": "In our tests on eight compounds of Cr, Fe, Co or Ni without moments, HSE06's gap was always wider than the measured one, by 0.5 to 2.3 eV, about as much as it lay above plain r²SCAN's."}, "notes": ["HSE06's band edges were sought on its k-mesh, at points where the ground state's bands lie at or near their edges, and where its own levels pointed to a narrower gap. So a place that symmetry doesn't fix is usually taken from those bands, and is only rough.", "The change that spin–orbit coupling makes to the gap is from HSE06 made self-consistent with it.", "Coordinates of k are in the reciprocal axes of the conventional cell."], "structure": {"cell": {"a": 8.384, "b": 5.516, "c": 5.968, "beta": 88.48}, "sites": [["Pt", "2a", 0, 0, 0], ["Cr", "4i", 0.3583, 0, 0.2491], ["O", "4i", 0.2307, 0, 0.04], ["O", "4i", 0.2732, 0, 0.4844], ["O", "8j", 0.0238, 0.251, 0.7658]], "relaxed_in": "r²SCAN+rVV10", "starting_structure": "a calculated one, made by putting other elements into a structure from the Materials Project or the Crystallography Open Database and relaxing it with the learned potential PET-OMat"}, "values": {"band_gap_eV": 2.11, "gap_type": "indirect", "valence_top_at": "zone-boundary point k = (0.5, 0.5, 0.5)", "conduction_bottom_at": "near k = (0.43, 0, 0.17)", "least_direct_gap_eV": 2.48, "least_direct_gap_at": "near k = (0.46, 0, 0.19)", "band_gap_with_spin_orbit_eV": 2.13, "least_direct_gap_with_spin_orbit_eV": 2.46}, "ground_state": {"method": "r²SCAN+rVV10", "program": "dft", "energy_above_hull_meV_per_atom": 27, "band_gap_eV": 0.99, "band_gap_with_spin_orbit_eV": 1.0, "magnetic_order": "none"}, "run_times": {"this_property": ["HSE06 single point with band energies, 2 runs (11 atoms): 12 s (36 k-points, bands at 3 k-points) and 33 s (147 k-points, bands at 10 k-points) on 16 vCPUs (AMD EPYC).", "HSE06+SOC single point with band energies (11 atoms, 36 k-points, bands at 3 k-points): 59 s on 16 vCPUs (AMD EPYC).", "Together these used 28 vCPU-minutes."]}}